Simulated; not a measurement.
{"material": "amorphous Ga₂₂Ge₁₅Se₆₃", "nominal_atomic_percent": {"Ga": 22.0, "Ge": 15.0, "Se": 63.0}, "how_its_cells_were_made": "A learned potential (a NEP) cooled 6 melts of about 100 atoms (starting temperature 1200 K) at 0.7 K/ps, under 0.3 GPa, and another, PET-MAD, annealed them. VASP, in r²SCAN+rVV10 without spin, then relaxed each glass's atoms and volume at 0 K. The melts were cooled under a load, which was chosen to bring six trial glasses near their measured densities. So fast a quench leaves more disorder than a real glass has, and the composition may really crystallise or unmix.", "cell": "Number 5 of 6. One cell's values scatter about the glass's.", "atoms_in_the_cell": {"Ga": 22, "Ge": 15, "Se": 63}, "structure": {"method": "A learned potential's quench, last relaxed in r²SCAN+rVV10 by our DFT code.", "cubic_cell_side_angstrom": 14.085, "positions_angstrom": {"Ga": [[8.76, 1.29, 14.07], [9.02, 11.16, 9.95], [6.74, 2.09, 8.17], [8.32, 11.22, 6.17], [1.14, 3.51, 9.32], [2.96, 2.75, 12.51], [13.99, 10.65, 0.07], [1.18, 9.03, 4.11], [8.84, 0.67, 10.1], [2.69, 8.73, 0.13], [7.78, 8.08, 12.03], [5.08, 1.56, 1.64], [9.77, 0.55, 6.06], [6.23, 3.47, 5.24], [4.53, 11.28, 5.86], [2.16, 0.91, 2.61], [13.4, 3.37, 13.03], [8.35, 2.81, 3.35], [6.42, 1.99, 11.95], [7.48, 9.79, 3.4], [5.47, 10.26, 12.03], [11.11, 9.41, 3.82]], "Ge": [[11.0, 0.97, 2.62], [1.62, 11.56, 6.79], [2.67, 7.93, 7.11], [6.25, 8.98, 8.65], [13.99, 3.85, 2.96], [11.52, 5.79, 11.46], [10.45, 11.49, 1.2], [9.65, 7.61, 8.78], [1.95, 11.59, 11.95], [5.64, 7.87, 0.92], [13.82, 0.28, 5.28], [4.48, 4.7, 8.02], [0.42, 0.5, 10.87], [12.68, 6.68, 3.36], [12.57, 5.63, 8.67]], "Se": [[5.7, 1.36, 6.2], [4.79, 10.1, 0.28], [4.86, 8.96, 6.66], [11.7, 10.35, 13.58], [13.01, 7.25, 10.38], [10.56, 13.75, 0.38], [0.21, 13.68, 3.07], [4.05, 11.7, 10.85], [6.37, 0.45, 10.04], [11.84, 5.15, 13.63], [0.36, 4.97, 7.54], [3.52, 12.82, 7.37], [9.15, 6.42, 10.86], [3.25, 6.59, 8.94], [1.22, 9.54, 8.06], [8.69, 0.44, 3.87], [6.11, 3.46, 2.69], [13.94, 1.52, 8.84], [4.68, 5.2, 5.75], [0.55, 5.98, 2.15], [0.28, 12.23, 10.41], [8.87, 2.43, 11.89], [2.7, 0.66, 11.44], [10.15, 12.45, 6.86], [3.33, 2.79, 8.74], [3.75, 6.63, 0.25], [7.95, 10.5, 12.1], [1.21, 9.29, 12.35], [0.86, 9.05, 1.7], [12.18, 4.58, 4.34], [6.52, 11.83, 4.62], [11.61, 11.64, 3.22], [1.37, 1.79, 6.15], [9.2, 1.95, 8.04], [12.79, 1.14, 12.35], [11.92, 1.63, 5.68], [10.92, 7.67, 2.19], [1.9, 2.91, 4.12], [7.07, 11.22, 8.44], [8.54, 4.18, 5.23], [5.56, 8.07, 10.84], [11.62, 3.93, 10.04], [13.51, 2.38, 1.19], [7.64, 7.02, 0.04], [10.24, 13.0, 10.72], [6.64, 4.35, 8.9], [2.38, 11.1, 4.54], [2.95, 2.51, 0.88], [9.78, 2.96, 1.43], [8.19, 10.8, 1.36], [1.2, 4.3, 11.76], [5.05, 3.85, 12.26], [4.21, 13.91, 3.0], [2.22, 7.07, 4.95], [1.46, 12.48, 14.08], [13.04, 8.47, 5.05], [7.59, 7.37, 7.67], [6.48, 0.48, 13.98], [13.54, 12.44, 6.7], [5.83, 8.06, 3.24], [9.05, 9.11, 5.14], [10.86, 6.34, 7.21], [10.66, 9.66, 9.11]]}}, "density": {"method": "The volume that VASP's r²SCAN+rVV10 gave after the learned potential's quench.", "known_error": "It was about 4% under the measured density in 32 chalcogenide glasses and films.", "g_per_cm3": 4.52}, "thermal_conductivity": {"method": "Calculated by the harmonic theory of Allen and Feldman, in r²SCAN+rVV10 without spin, by our plane-wave PAW DFT code. That relaxed the cell's atoms again at its volume, to 0.003 eV/Å, and found its force constants by perturbation theory, at 420 eV and Γ. They were interpolated to 4×4×4 wavevectors, with the long-ranged forces of the Born charges. A mode's diffusivity sums its couplings to the others by the heat flux, and we gave that sum's delta function a Gaussian's standard deviation of 0.46 meV, which is four spacings of the lower half of the modes. The modes have Bose–Einstein statistics, and the structure is frozen at every temperature. Anharmonicity, the long free paths of sound waves, any electrons' heat and a film's interfaces are left out.", "known_error": "It usually reads low, and it failed its check on changes. For about 35 chalcogenide glasses and films at room temperature, it gave a median of about 0.75 of the measured value, and 0.6 to 1.15 for eight in ten. Most bulk selenides read about 0.7, as did Ge₂Sb₂Te₅, the best-measured film, while one laboratory's films and two Te-rich glasses mostly read high. It followed the changes among bulk Ge–Ga–Se glasses, but among like tellurides it did worse than assuming none. Other temperatures are unchecked, and many such glasses soften or crystallise below 600 K.", "at_300_k_w_per_m_k": 0.203, "along_x_y_and_z_at_300_k_w_per_m_k": [0.222, 0.173, 0.215], "by_temperature_w_per_m_k": {"100 K": 0.175, "150 K": 0.19, "200 K": 0.197, "250 K": 0.201, "300 K": 0.203, "400 K": 0.205, "500 K": 0.206, "600 K": 0.207}}, "dielectric_response": {"method": "Perturbation theory in r²SCAN+rVV10 by our DFT code, on one shifted k-point, with the ions' part from the harmonic modes at Γ. One soft mode can dominate that part in a cell.", "known_error": "These weren't checked against measurements, and defect levels in a quenched cell's gap can inflate them. In 99 chalcogenide cells the electronic constant was a median 6% above that of a method in VASP, and the static one 9%. In this cell, the program warned that the k-points may be too few for this response.", "electronic_dielectric_constant": 6.66, "static_dielectric_constant": 10.3, "mean_born_charges_e": {"Ga": 2.43, "Ge": 2.54, "Se": -1.45}}, "run_times": ["r²SCAN+rVV10 relaxation, perturbation theory with a field and Allen–Feldman sums in our DFT code (100 atoms): 3,089 s on 16 vCPUs (AMD EPYC)."]}